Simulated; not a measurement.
{"formula": "Ca2Pd4InSi3", "space_group": "P-4m2", "property": "orbital make-up of the electronic states", "method": {"name": "r²SCAN, with Löwdin's projections of the states", "program": "our DFT code", "known_error": "In our tests on 61 crystals, our DFT code and VASP agreed within 0.05 eV on a centre and 1 point on a share nine times in ten, but another choice of orbitals often changes a share by 10 to 60% of itself, and typically moves a centre by 0.1 eV, or by 0.3 for an early metal's d and 0.7 for a metal's p."}, "notes": ["Our DFT code projects the states on free atoms' orbitals, made orthogonal by Löwdin's method, and our own script averages over energy, so counts and shares are approximate.", "A shell's centre is the mean energy of the middle 80% of its filled states, over all its element's atoms, and its marks are the means around their 10% and 90% points. Its count includes its share of the bonds, so a formally empty shell has one too.", "Energies are from the Fermi level, and states are counted down to −12 eV, or −17 for In 5s, In 5p and Si 3p. A shell may have gaps between its marks, so its centre is a mean and needn't be a level. Weight in a distant band can pull a mark far out, and the centre too.", "Densities of states are of both spins, and are converged to about 5%, except beside narrow peaks and in dips. Those at the Fermi level are averaged over about 0.1 eV, so beside a steep edge they take in its tail.", "The rest of the states lies in shells that aren't named, such as most elements' outer s, or in no orbital, as between the atoms. Most metals' empty p shells aren't projected on, so their neighbours' counts and shares take in part of that weight.", "The empty d shell of Ca is projected on for the shares, and not for the counts.", "The d shell of Ca is wide enough to take in part of the neighbours' states, so its weight at the Fermi level can be too high.", "These states are calculated without spin–orbit coupling, which would split In 5p."], "values": {"filled_shells": {"Pd 4d": {"electrons_per_atom": 9.3, "centre_eV": -3.83, "lower_mark_eV": -5.4, "upper_mark_eV": -2.3}, "In 5s": {"electrons_per_atom": 1.2, "centre_eV": -6.01, "lower_mark_eV": -9.3, "upper_mark_eV": -1.4}, "In 5p": {"electrons_per_atom": 2.3, "centre_eV": -3.38, "lower_mark_eV": -8.4, "upper_mark_eV": -0.4}, "Si 3p": {"electrons_per_atom": 3.1, "centre_eV": -3.27, "lower_mark_eV": -5.8, "upper_mark_eV": -0.4}}, "states_at_the_fermi_level_per_eV_per_atom": 0.46, "mean_states_per_eV_per_atom_in_ranges_from_the_fermi_level": {"−1.5 to 0 eV": 0.44, "−0.3 to 0 eV": 0.5, "0 to 0.3 eV": 0.44, "0 to 1.5 eV": 0.38}, "shares_at_the_fermi_level_percent": {"Si 3p": 35, "Pd 4d": 22, "Ca 3d": 18, "In 5p": 11, "In 5s": 1, "the rest": 12}, "states_at_the_fermi_level_per_eV_per_atom_of_its_element": {"Ca 3d": 0.42, "Pd 4d": 0.26, "In 5s": 0.053, "In 5p": 0.49, "Si 3p": 0.55}}, "structure": {"cell": {"a": 4.229, "c": 10.363}, "sites": [["Ca", "2g", 0, 0.5, 0.2425], ["Pd", "1a", 0, 0, 0], ["Pd", "1b", 0.5, 0.5, 0], ["Pd", "2g", 0, 0.5, 0.6525], ["In", "1c", 0.5, 0.5, 0.5], ["Si", "1d", 0, 0, 0.5], ["Si", "2g", 0, 0.5, 0.8806]], "relaxed_in": "r²SCAN", "starting_structure": "a calculated one from the Alexandria database"}, "ground_state": {"method": "r²SCAN", "program": "our DFT code", "energy_above_hull_meV_per_atom": 60, "magnetic_order": "none"}, "notes_on_the_results": {"notes": ["Within 1.5 eV of the Fermi level the density of states, per eV and atom and averaged over about 0.1 eV, is highest (0.57) at −0.60 eV. Within 1.5 eV of the Fermi level it is lowest (0.31) at the upper end of that range."]}, "run_times": {"this_property": ["Our DFT code, r²SCAN single point with density of states, 2 runs (10 atoms, 324 k-points, 1,792-point k-mesh for the density of states): 22 to 31 s each on 16 vCPUs.", "Of these, the runs added for the analysis of the shells (methods run: r²SCAN) used 5.9 vCPU-minutes.", "Of these, the runs added for the analysis of the Fermi level (methods run: r²SCAN) used 8.3 vCPU-minutes.", "A calculation may also rest on runs that weren't added for it."]}}